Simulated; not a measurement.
{"formula": "Zn(NH3)CO3", "space_group": "Pna2_1", "property": "point defect", "of": {"defect": "N on O's site", "site": ["O", "4a", 0.0148, 0.1065, 0.7241]}, "method": {"name": "HSE06 supercell at one k-point, with the atoms held where r²SCAN+rVV10 left them after a search in PBEsol, and corrected for its size", "program": "VASP 6.6.1, with our DFT code for the band gap and the permittivities, and pydefect 0.10.1 for the correction"}, "notes": ["Only the nearest neighbours are listed, so longer bonds may be left out.", "The remaining notes are on the crystal's structure and ground state.", "The gap in r²SCAN+rVV10 is typically 20 to 30% too narrow, by our tests."], "caution": "Some of these results are doubtful; see the notes after them.", "structure": {"cell": {"a": 9.197, "b": 7.544, "c": 5.256}, "sites": [["Zn", "4a", 0.1426, 0.1825, 0], ["C", "4a", 0.122, 0.8616, 0.2578], ["O", "4a", 0.0148, 0.1065, 0.7241], ["O", "4a", 0.1606, 0.7188, 0.3731], ["O", "4a", 0.218, 0.9687, 0.1745], ["N", "4a", 0.0607, 0.3455, 0.2605], ["H", "4a", 0.0446, 0.6304, 0.7112], ["H", "4a", 0.0612, 0.2818, 0.4321], ["H", "4a", 0.11, 0.4654, 0.2861]], "relaxed_in": "r²SCAN+rVV10", "starting_structure": "a calculated one from the Materials Project"}, "values": {"host_band_gap_eV": 5.8, "stable_charges": [0, -1], "transition_levels": [{"charges": "0/-1", "above_valence_band_eV": 2.89, "below_conduction_band_eV": 2.91}]}, "ground_state": {"method": "r²SCAN+rVV10", "program": "our DFT code", "energy_above_hull_meV_per_atom": 3, "magnetic_order": "none"}, "notes_on_the_results": {"notes": ["Charges from +1 to −1 were calculated, in a supercell of 72 atoms whose images lie 9.2 Å apart. There, at one mean-value k-point, away from Γ, VASP relaxed eleven defect structures with PBEsol, and then, with r²SCAN+rVV10, the best at each charge that the defect held. A relaxation stops, often at its first step in the second functional, once it is predicted to gain under 4 meV more in the first or 8 meV in the second, and that gain is counted. One that runs out of steps may have up to 50 meV left. The size correction (after Kumagai and Oba) uses a static permittivity of 4.5 to 5.2 by axis. Of three sites it is on the one that is lowest at a charge of −1, by 0.21 and 0.22 eV in PBEsol. Its other charges were started only there, and on another site its levels may differ.", "VASP then ran HSE06 on three of the defect's structures and on the perfect cell, with the atoms held. Those are the states that were stable in r²SCAN or might become so, and the hybrid hasn't tested any other charge. The valence-band top is the perfect cell's highest level, moved by r²SCAN's step from its k-point to the true top, and the gap of 5.8 eV is HSE06's by our DFT code.", "As the Fermi level rises through the gap, the defect's charge goes from 0 to −1. (0/−1) lies 2.89 eV above the valence-band top and 2.91 eV below the conduction-band bottom. No positive state was found to be stable in the gap (though the crossing (+1/0) lies only 0.47 eV inside the valence band).", "Counting from the valence-band top, the study from r²SCAN+rVV10's energies, in the same gap, has (+1/0) at 0.11 eV; (0/−1) at 2.91 eV.", "At a charge of −1, it has 1 C at 1.33 Å, 1 H at 1.93 Å and 2 Zn at 1.94 to 2.03 Å, where O had 1 C at 1.29 Å, 1 Zn at 1.95 Å and 1 H at 2.07 Å, and lies 0.5 Å off the site. At a charge of 0, with one unpaired electron and 75% of the atoms' spin on one N, it has 1 C at 1.33 Å, 1 Zn at 1.94 Å and 1 H at 1.94 Å, where O had 1 C at 1.29 Å, 1 Zn at 1.95 Å and 1 H at 2.07 Å.", "At a charge of +1, HSE06 leaves a force of 1.4 eV/Å, net of any in the perfect cell, on an atom of a localised state that misses being stable by 0.47 eV, so that state might gain up to some tenths of an eV by relaxing.", "HSE06 often makes so wide a gap too narrow, by a few tenths of an eV or, in the widest, by over 2 eV, so levels may lie further from one edge or both than is given, and one just inside the true gap may be missed."], "on_the_method": {"known_error": "This sort of defect wasn't checked systematically, but donors' levels deeper than 0.1 eV were 0.3 eV from measured ones on average, and anion vacancies' 0.5 eV."}}, "run_times": {"this_property": ["Our DFT code, r²SCAN single point (36 atoms, 45 k-points): 16 s on 4 vCPUs (AMD EPYC).", "Our DFT code, r²SCAN single point (36 atoms, 120 k-points): 16 s on 16 vCPUs (AMD EPYC).", "Our DFT code, r²SCAN single point with band energies (36 atoms, 45 k-points, bands at 54 k-points): 19 s on 16 vCPUs (AMD EPYC).", "Our DFT code, r²SCAN single point with band energies (36 atoms, 45 k-points, bands at 4 k-points): 25 s on 4 vCPUs (AMD EPYC).", "Our DFT code, HSE06 single point (36 atoms, 18 k-points): 58 s on 16 vCPUs (AMD EPYC).", "Our DFT code, r²SCAN single point with band energies (36 atoms, 64 k-points, bands at 4 k-points): 11 s on 16 vCPUs (AMD EPYC).", "Our DFT code, r²SCAN DFPT Γ-point phonons, permittivity and Born charges with their ground state (36 atoms, 45 k-points, further k-points of its own for the field's response): 84 s on 16 vCPUs (AMD EPYC).", "pydefect, finite-size charge corrections, 12 runs: 2 to 3 s each on 4 vCPUs, summing to 27 s.", "Its runs, timed or not, include those on the perfect crystal, and the semilocal search for the defect's structures."]}}